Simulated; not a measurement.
{"capacitor": "A film of wurtzite Al₀.₆₇Sc₀.₃₃N (0001), 8 cation planes thick, at the polar bulk's lattice, between Ru(0001) electrodes, with 1 N added for each outermost cation at the top face", "model": "It's a periodic stack at 0 K, which starts as one domain with abrupt, coherent interfaces, though the search may move their outermost anions. One slab of the electrode joins the film's top to the next image's bottom, which shorts the capacitor. The cell's area is 82.9 Å², each plane has 9 of the film's cations, and the electrodes are strained onto it. The alloy is one ordered arrangement, with the same composition in every layer, and its rarer cations in zigzag chains of neighbours across the film, so its gap can differ from a random alloy's. Unless a change is named, the film starts stoichiometric, in whole bilayers. Polarisation is counted from the flat, layered form's, so it points to the metal-polar face.", "method": "Plane-wave PAW DFT in VASP 6.6.1 at 520 eV, with 2 irreducible k-points, Gaussian smearing of 0.15 eV and no spin. For each face the learned potential PET-MAD proposed structures, from a basin-hopping search of the registry and the outermost atoms' places, at one orientation of the electrode. Where it found several low ones, they were ranked by three DFT steps each, in a film of 6 cation planes whose middle was held as in the bulk. The whole stack's atoms and its third cell vector were then relaxed in r²SCAN+rVV10, with PET-MAD proposing the steps. Every other method is a single point on that structure. A barrier is the distance from the Fermi level to the film's band edge, extrapolated to its outermost cations along the straight line of the electrostatic potential at its middle's atoms, whose slope is the field. In a polar (001) fluorite that line is fitted with a tail from each face, which falls to 31% a plane, so its field is the one that the middle would have without the faces' distortions. r²SCAN+rVV10's edges are those of a crystal that repeats the film's middle, on a Γ-centred mesh and without spin–orbit coupling. Each other method's edges are those, moved by its difference from r²SCAN+rVV10 in the bulk. r²SCAN+rVV10, PBEsol, LDA and RPBE, whose gaps are too small, are each self-consistent in the whole stack, as is TASK, whose gap is wider. The values with HSE06's edges keep r²SCAN+rVV10's potential and Fermi level in the stack. The polarisation is the Berry phase of the crystal that repeats the middle, and the displacement field adds the electrons' response to the film's field, by PBEsol's optical permittivity. A layer's offset is null where it lacks a fifth or more of the bulk's anions. A contact is a pair within 1.2 times the sum of its covalent radii, and isn't a bond where anions lie between two metals.", "known_errors": "These ideal interfaces miss our marks against measured ones, which are rough, oxidised and full of defects. Our 52 barriers with HSE06's edges are a mean of 0.6 eV (28%) off, counting three that we couldn't calculate as wholly wrong, and their changes between electrodes 0.47 eV (94%), with 71% of signs right. In GaN the Fermi level always came out too near the valence band, by up to 1.2 eV. In our own tests, HSE06 in the whole stack differed from its edges alone by a mean of 0.15 eV, and by up to 0.7 (25%). An electrode twice as thick moved two stacks' barriers by up to 0.07 eV (3%), and Quantum ESPRESSO matched VASP's PBEsol barriers to a mean of 0.01 eV (under 1%). The barriers' changes on switching also miss our mark. Eight are a mean of 0.7 eV (130%) from measured ones, which is worse than guessing no change. SrRuO₃'s screening length on BaTiO₃ is 2.1 and 3.4 times two measured ones. An electrode twice as thick moved two stacks' changes by 0.05 eV (14 and 10%). The four built-in voltages that we checked against measurements were a mean of 1.3 V (about 190%) off, and two had the wrong sign. These energies have no measured values to be checked against. Faces of nearly the same energy can have very different barriers, and the search can miss a lower one. Between HfO₂, Hf₀.₅Zr₀.₅O₂ and ZrO₂ on one electrode, beyond the usual shift between those films, 30% of the barriers differed by over 0.25 eV (14% of their mean), and the worst by 2.5 eV, which can reverse the change on switching. So such a difference may come from the face that was found, and not from the film or electrode.", "numerical_checks": {"polarised_upwards": "The relaxation took 5 DFT points, and left a largest force of 0.014 eV/Å. A single point with spin ended with no moment over 0.05 µB. A finer k-mesh moves PBEsol's barriers by up to 0.008 eV (0.3% of its gap), and the voltage across the film from 0.412 to 0.397 V (by 4%).", "polarised_downwards": "The relaxation took 5 DFT points, and left a largest force of 0.029 eV/Å. A single point with spin ended with no moment over 0.05 µB. A finer k-mesh moves PBEsol's barriers by up to 0.006 eV (0.2% of its gap), and the voltage across the film from 0.773 to 0.772 V (by 0%)."}, "the_film's_bulk": {"lattice": "stress-free", "atoms_in_its_cell": 12, "that_cell's_r²SCAN+rVV10_edges_A": [5.636, 5.657, 4.96], "angles_deg": [90.0, 90.0, 119.9], "gaps_eV": {"r²SCAN+rVV10": 3.28, "PBEsol": 2.8, "LDA": 2.75, "RPBE": 2.94, "TASK": 3.93, "HSE06": 4.2}, "the_polar_phase's_r²SCAN+rVV10_polarisation_across_the_film_uC_per_cm2": 106.3, "its_PBEsol_optical_permittivity": 5.7}, "the_electrodes": {"crystal": "hcp Ru", "face": "Ru(0001)", "r²SCAN+rVV10_bulk_a_b_c_A": [2.699, 2.699, 4.255], "principal_strains_to_fit_the_film_percent": [0.8, 0.3], "atomic_planes": 6, "atoms_in_its_first_plane": {"Ru": 13}}, "on_switching": {"about": "Each polarity has its own lowest interfaces, so these include any change in their bonding or registry, which a real electrode may not follow. The effective screening length is ε₀ times the barrier's change over the displacement field's, and is negative where that bonding outweighs the imperfect screening.", "the_bottom_electrode": {"electron_barrier_with_the_polarisation_pointing_away_less_towards_it_eV": {"r²SCAN+rVV10": -0.04, "PBEsol": -0.05, "LDA": -0.04, "RPBE": -0.05, "TASK": -0.05, "the_methods_agree_in_sign": "too close to tell", "PBEsol_on_a_finer_k-mesh": -0.04}, "r²SCAN+rVV10_effective_screening_length_A": -0.002}, "the_top_electrode": {"electron_barrier_with_the_polarisation_pointing_away_less_towards_it_eV": {"r²SCAN+rVV10": 0.51, "PBEsol": 0.41, "LDA": 0.41, "RPBE": 0.46, "TASK": 0.61, "the_methods_agree_in_sign": "yes", "PBEsol_on_a_finer_k-mesh": 0.41}, "r²SCAN+rVV10_effective_screening_length_A": 0.022}, "built-in_voltage_as_the_top's_electron_barrier_less_the_bottom's_interpolated_to_no_displacement_field_V": {"r²SCAN+rVV10": 0.68, "PBEsol": 0.6, "LDA": 0.61, "RPBE": 0.61, "TASK": 0.78, "the_methods_agree_in_sign": "yes"}, "mean_of_the_two_electron_barriers_upwards_less_downwards_eV": {"r²SCAN+rVV10": -0.28, "PBEsol": -0.23, "LDA": -0.22, "RPBE": -0.25, "TASK": -0.33, "the_methods_agree_in_sign": "yes"}, "energy_polarised_upwards_less_downwards_J_per_m2": {"r²SCAN+rVV10": -2.74, "PBEsol": -2.53, "LDA": -2.58, "RPBE": -2.38, "the_methods_agree_in_sign": "yes", "PBEsol_on_a_finer_k-mesh": -2.51}, "r²SCAN+rVV10_voltage_on_the_top_electrode_that_would_make_both_equally_stable_to_first_order_V": 1.31}, "what_the_change_does": {"about": "These are against the same capacitor with no change. The changed face was searched afresh, so they include any change in its reconstruction or registry, which can outweigh a small change's own effect. The N comes from N₂ at 0 K, with no zero-point energy or correction of the molecule's binding.", "without_the_change": "It stays polar, with 102% of the bulk's polarisation across its middle.", "polarised_upwards": {"outcome": "It stays polar, with 103% of the bulk's polarisation across its middle.", "shift_of_the_top's_electron_barrier_eV": {"r²SCAN+rVV10": 0.23, "PBEsol": 0.19, "LDA": 0.22, "RPBE": 0.19, "TASK": 0.29, "the_methods_agree_in_sign": "yes"}, "energy_of_the_change_eV_for_each_atom_added": {"r²SCAN+rVV10": -1.03, "PBEsol": -1.01, "LDA": -1.37, "RPBE": -0.4, "the_methods_agree_in_sign": "yes", "PBEsol_on_a_finer_k-mesh": -1.0}}, "polarised_downwards": {"outcome": "It stays polar, with 95% of the bulk's polarisation across its middle.", "shift_of_the_top's_electron_barrier_eV": {"r²SCAN+rVV10": 1.03, "PBEsol": 0.91, "LDA": 0.91, "RPBE": 0.94, "TASK": 1.19, "the_methods_agree_in_sign": "yes"}, "energy_of_the_change_eV_for_each_atom_added": {"r²SCAN+rVV10": 0.54, "PBEsol": 0.45, "LDA": 0.12, "RPBE": 0.97, "the_methods_agree_in_sign": "yes", "PBEsol_on_a_finer_k-mesh": 0.45}}}, "polarised_upwards": {"outcome": "It stays polar, with 103% of the bulk's polarisation across its middle.", "between_the_outermost_cation_planes_A": 17.4, "barriers_at_the_bottom_and_top_eV": {"HSE06's edges on r²SCAN+rVV10's line-up": {"for_electrons": [1.88, 2.31], "for_holes": [2.41, 1.98]}, "r²SCAN+rVV10": {"for_electrons": [1.54, 1.97], "for_holes": [1.83, 1.41]}, "PBEsol": {"for_electrons": [1.24, 1.65], "for_holes": [1.65, 1.24]}, "LDA": {"for_electrons": [1.21, 1.62], "for_holes": [1.63, 1.22]}, "RPBE": {"for_electrons": [1.35, 1.75], "for_holes": [1.69, 1.29]}, "TASK": {"for_electrons": [1.95, 2.43], "for_holes": [2.07, 1.59]}, "PBEsol_on_a_finer_k-mesh": {"for_electrons": [1.25, 1.65], "for_holes": [1.64, 1.24]}}, "upward_field_in_the_film_MV_per_cm": {"r²SCAN+rVV10": 2.5, "PBEsol": 2.4, "LDA": 2.4, "RPBE": 2.3, "TASK": 2.8}, "r²SCAN+rVV10_in_the_middle": {"upward_polarisation_of_its_structure_at_no_field_uC_per_cm2": 109.5, "upward_displacement_field_uC_per_cm2": 110.8, "strain_across_the_film_percent": 0.5}, "r²SCAN+rVV10_cation_planes_from_the_bottom": {"height_A": [0.0, 2.48, 4.97, 7.46, 9.95, 12.45, 14.92, 17.4], "cations'_offset_above_their_layer's_anions_A": [0.51, 0.51, 0.52, 0.52, 0.52, 0.52, 0.51, 0.52], "that_offset_in_the_bulk_A": [0.5, 0.5, 0.5, 0.5, 0.5, 0.5, 0.5, 0.5], "states_at_the_Fermi_level_per_eV_and_cation": [0.026, 0.0028, 0.00033, 5.3e-05, 4.6e-05, 0.00027, 0.0017, 0.011], "cations'_mean_Bader_charge_e": [2.2, 2.23, 2.23, 2.23, 2.23, 2.23, 2.23, 2.24]}, "r²SCAN+rVV10_interfaces": {"bottom": {"outermost_cations_to_the_electrode's_first_plane_A": 2.56, "that_plane's_buckling_A": 0.21, "outermost_non-metals'_heights_beyond_those_cations_A": {"N": [0.25, 0.26, 0.27, 0.44, 0.49, 0.55, 0.73, 0.78, 0.83]}, "contacts_from_the_film_to_the_electrode": [{"pair": "N–Ru", "per_nm2": 16.9, "shortest_and_mean_A": [2.06, 2.28]}, {"pair": "Al–Ru", "per_nm2": 13.3, "shortest_and_mean_A": [2.68, 2.91]}, {"pair": "Sc–Ru", "per_nm2": 13.3, "shortest_and_mean_A": [2.69, 3.12]}], "Bader_charge_of_the_electrode's_nearer_half_e_per_nm2": 2.03, "outermost_non-metals'_mean_Bader_charges_e": {"N": -1.92}, "search": "PET-MAD relaxed 192 structures, and DFT tried 2. In J/m² over the chosen one they had 0.00, 0.30 in r²SCAN+rVV10, roughly, and 0.00, 0.29 on PET-MAD."}, "top": {"outermost_cations_to_the_electrode's_first_plane_A": 3.2, "that_plane's_buckling_A": 0.31, "outermost_non-metals'_heights_beyond_those_cations_A": {"N": [-0.57, -0.57, -0.56, -0.55, -0.55, -0.53, -0.48, -0.46, -0.42, 1.82, 1.86, 1.87, 1.92, 1.92, 1.93, 1.94, 2.01, 2.03]}, "contacts_from_the_film_to_the_electrode": [{"pair": "N–Ru", "per_nm2": 32.6, "shortest_and_mean_A": [1.93, 2.01]}, {"pair": "Sc–Ru", "per_nm2": 6.0, "shortest_and_mean_A": [3.35, 3.51]}], "Bader_charge_of_the_electrode's_nearer_half_e_per_nm2": 6.6, "outermost_non-metals'_mean_Bader_charges_e": {"N": -1.66}, "search": "PET-MAD relaxed 192 structures, and DFT tried 3. In J/m² over the chosen one they had 0.00, 0.11, 0.27 in r²SCAN+rVV10, roughly, and 0.00, 0.13, 0.26 on PET-MAD."}}, "r²SCAN+rVV10_structure": {"formula": "Al48N81Sc24Ru78", "cell_A": [[0.0, 9.81, 0.0], [-8.455, 4.905, 0.0], [-1.019, -0.911, 33.747]], "only_these_atoms_are_printed": "those from 0.7 Å inside the outermost cations' planes to 3.7 Å outside", "atoms_x_y_z_A": "Ru -5.30 6.37 -2.67; Ru -3.45 8.23 -2.65; Ru -2.83 5.72 -2.65; Ru -6.08 8.90 -2.60; Ru -1.44 10.21 -2.60; Ru -2.11 2.91 -2.57; Ru -4.61 3.66 -2.54; Ru -0.84 7.58 -2.52; Ru -4.03 10.79 -2.52; Ru -6.67 11.64 -2.50; Ru -7.17 4.53 -2.48; Ru -7.97 7.15 -2.47; Ru -0.29 4.88 -2.46; N -3.87 6.70 -0.83; N -1.07 1.80 -0.78; N -6.67 7.96 -0.73; N -3.89 3.21 -0.55; N -1.06 7.93 -0.49; N -6.65 11.60 -0.44; N -3.64 9.86 -0.27; N -6.55 4.87 -0.26; N -0.69 4.87 -0.25; Sc -2.80 4.92 -0.07; Sc -5.72 9.82 -0.04; Sc -0.15 9.76 -0.03; Al -5.66 6.52 -0.02; Al -2.85 1.72 -0.01; Al -8.42 8.11 0.01; Al -2.84 8.14 0.01; Al -5.66 13.07 0.07; Al -8.42 11.45 0.09; N -5.60 12.90 16.83; N -0.16 9.80 16.83; N -5.78 9.74 16.84; N -5.60 6.69 16.85; N -8.41 8.02 16.85; N -2.71 1.85 16.87; N -8.37 11.50 16.92; N -2.65 8.01 16.94; N -3.07 4.96 16.98; Sc -3.72 9.82 17.25; Al -6.55 11.37 17.36; Sc -6.57 4.89 17.37; Al -3.82 3.27 17.40; Al -6.63 8.16 17.41; Al -0.92 1.61 17.42; Sc -1.01 4.84 17.43; Al -0.82 8.16 17.47; Al -3.83 6.64 17.50; N -6.31 11.15 19.22; N -4.13 3.28 19.26; N -3.51 10.27 19.27; N -0.05 8.32 19.32; N -6.94 8.19 19.32; N -0.68 1.35 19.33; N -4.23 7.26 19.34; N -6.32 5.36 19.41; N -1.26 4.10 19.43; Ru -4.67 11.50 20.41; Ru -7.97 5.06 20.50; Ru -0.08 2.85 20.52; Ru -5.90 6.96 20.53; Ru -6.59 9.69 20.58; Ru -7.28 12.17 20.58; Ru -3.92 8.87 20.59; Ru -2.14 10.73 20.61; Ru -5.23 4.26 20.62; Ru -2.78 3.60 20.65; Ru -1.38 8.03 20.71; Ru -0.81 5.47 20.72; Ru -3.31 6.26 20.73"}}, "polarised_downwards": {"outcome": "It stays polar, with 95% of the bulk's polarisation across its middle.", "between_the_outermost_cation_planes_A": 17.31, "barriers_at_the_bottom_and_top_eV": {"HSE06's edges on r²SCAN+rVV10's line-up": {"for_electrons": [1.93, 2.82], "for_holes": [2.09, 1.19]}, "r²SCAN+rVV10": {"for_electrons": [1.59, 2.48], "for_holes": [1.51, 0.62]}, "PBEsol": {"for_electrons": [1.29, 2.07], "for_holes": [1.32, 0.54]}, "LDA": {"for_electrons": [1.25, 2.03], "for_holes": [1.31, 0.53]}, "RPBE": {"for_electrons": [1.4, 2.21], "for_holes": [1.36, 0.55]}, "TASK": {"for_electrons": [2.0, 3.04], "for_holes": [1.74, 0.7]}, "PBEsol_on_a_finer_k-mesh": {"for_electrons": [1.29, 2.06], "for_holes": [1.32, 0.55]}}, "upward_field_in_the_film_MV_per_cm": {"r²SCAN+rVV10": 5.2, "PBEsol": 4.5, "LDA": 4.5, "RPBE": 4.7, "TASK": 6.0}, "r²SCAN+rVV10_in_the_middle": {"upward_polarisation_of_its_structure_at_no_field_uC_per_cm2": -100.8, "upward_displacement_field_uC_per_cm2": -98.2, "strain_across_the_film_percent": -0.6}, "r²SCAN+rVV10_cation_planes_from_the_bottom": {"height_A": [0.0, 2.49, 4.95, 7.42, 9.89, 12.35, 14.84, 17.31], "cations'_offset_above_their_layer's_anions_A": [-0.51, -0.46, -0.47, -0.47, -0.47, -0.48, -0.48, -0.4], "that_offset_in_the_bulk_A": [-0.5, -0.5, -0.5, -0.5, -0.5, -0.5, -0.5, -0.5], "states_at_the_Fermi_level_per_eV_and_cation": [0.051, 0.014, 0.0018, 0.00048, 0.0002, 0.00051, 0.0038, 0.02], "cations'_mean_Bader_charge_e": [2.13, 2.23, 2.23, 2.23, 2.23, 2.23, 2.23, 2.23]}, "r²SCAN+rVV10_interfaces": {"bottom": {"outermost_cations_to_the_electrode's_first_plane_A": 2.52, "that_plane's_buckling_A": 0.26, "outermost_non-metals'_heights_beyond_those_cations_A": {"N": [-0.55, -0.55, -0.55, -0.54, -0.53, -0.52, -0.49, -0.48, -0.37]}, "contacts_from_the_film_to_the_electrode": [{"pair": "Al–Ru", "per_nm2": 15.7, "shortest_and_mean_A": [2.59, 2.84]}, {"pair": "Sc–Ru", "per_nm2": 14.5, "shortest_and_mean_A": [2.78, 3.24]}], "Bader_charge_of_the_electrode's_nearer_half_e_per_nm2": -4.07, "outermost_non-metals'_mean_Bader_charges_e": {"N": -2.19}, "search": "PET-MAD relaxed 192 structures, and DFT tried 2. In J/m² over the chosen one they had 0.00, 0.01 in r²SCAN+rVV10, roughly, and 0.00, 0.03 on PET-MAD."}, "top": {"outermost_cations_to_the_electrode's_first_plane_A": 3.51, "that_plane's_buckling_A": 0.21, "outermost_non-metals'_heights_beyond_those_cations_A": {"N": [-0.11, -0.07, 0.02, 0.26, 0.56, 0.62, 0.74, 0.76, 0.78, 1.77, 2.08, 2.13, 2.15, 2.21, 2.35, 2.38, 2.44, 2.45]}, "contacts_from_the_film_to_the_electrode": [{"pair": "N–Ru", "per_nm2": 30.1, "shortest_and_mean_A": [1.72, 1.98]}, {"pair": "Sc–Ru", "per_nm2": 7.2, "shortest_and_mean_A": [3.46, 3.6]}], "bonds_between_non-metals": [{"pair": "N–N", "per_nm2": 4.8, "shortest_and_mean_A": [1.24, 1.34]}], "Bader_charge_of_the_electrode's_nearer_half_e_per_nm2": 6.37, "outermost_non-metals'_mean_Bader_charges_e": {"N": -1.19}, "search": "PET-MAD relaxed 192 structures, and DFT tried 4. In J/m² over the chosen one they had 0.00, 0.08, 0.19, 0.14 in r²SCAN+rVV10, roughly, and 0.00, 0.07, 0.08, 0.09 on PET-MAD."}}, "r²SCAN+rVV10_structure": {"formula": "Al48N81Sc24Ru78", "cell_A": [[0.0, 9.81, 0.0], [-8.455, 4.905, 0.0], [-1.973, 2.472, 33.945]], "only_these_atoms_are_printed": "those from 0.7 Å inside the outermost cations' planes to 3.7 Å outside", "atoms_x_y_z_A": "Ru -7.51 6.58 -2.61; Ru -6.86 13.76 -2.56; Ru -4.97 5.86 -2.56; Ru -8.16 9.18 -2.56; Ru -0.97 9.63 -2.55; Ru -6.19 11.13 -2.55; Ru -5.59 8.48 -2.55; Ru -1.66 2.40 -2.54; Ru -4.27 3.14 -2.54; Ru -3.64 10.38 -2.54; Ru -0.32 6.95 -2.43; Ru -2.99 7.77 -2.42; Ru -2.35 5.03 -2.35; Al -1.84 6.61 -0.07; Al -1.81 3.29 -0.05; Al -4.67 11.50 -0.03; Al -7.49 13.15 -0.03; Al -4.70 8.20 -0.03; Al -7.49 6.59 -0.02; Sc -4.70 4.92 0.05; Sc -1.90 9.88 0.09; Sc -7.47 9.87 0.09; N -2.60 4.95 0.37; N -2.89 8.05 0.48; N -0.06 6.76 0.49; N -8.29 4.96 0.52; N -5.42 9.86 0.53; N -5.69 6.71 0.54; N -5.70 12.97 0.55; N -2.88 1.86 0.55; N -0.03 3.18 0.55; Al -5.45 3.26 17.14; Al -8.44 11.41 17.16; Al -5.66 6.53 17.19; N -4.78 4.93 17.19; Al -8.30 8.20 17.22; N -2.07 9.85 17.23; Al -2.83 1.69 17.24; Al -2.75 8.18 17.24; N -7.53 9.88 17.33; Sc -0.01 0.11 17.44; Sc -2.83 4.89 17.53; N -7.41 6.68 17.57; Sc -5.50 9.89 17.60; N -7.31 12.88 17.87; N -4.52 11.74 17.92; N -1.61 3.02 18.04; N -1.64 6.79 18.06; N -4.44 7.81 18.09; N -7.20 12.64 19.08; N -1.52 2.79 19.38; N -4.34 7.62 19.44; N -1.58 6.80 19.45; N -0.74 9.73 19.51; N -3.56 4.76 19.65; N -7.02 8.33 19.69; N -6.31 5.54 19.75; N -5.00 10.11 19.76; Ru -3.17 6.43 20.70; Ru -1.77 1.16 20.70; Ru -4.49 11.70 20.71; Ru -5.85 7.15 20.77; Ru -7.08 12.41 20.78; Ru -1.28 8.36 20.80; Ru -0.05 3.06 20.83; Ru -5.10 4.48 20.83; Ru -3.86 9.00 20.84; Ru -2.49 3.68 20.89; Ru -6.56 9.80 20.89; Ru -7.82 5.23 20.89; Ru -0.61 5.77 20.92"}}, "run_times": ["r²SCAN+rVV10 relaxation of the film's bulk crystal in VASP (12 atoms): 1,844 s on 32 vCPUs (AMD EPYC).", "r²SCAN+rVV10, PBEsol, LDA, RPBE, TASK band edges of the film's bulk crystal in VASP (12 atoms): 82 s on 32 vCPUs (Intel Xeon).", "HSE06 band edges of the film's bulk crystal in VASP (12 atoms): 927 s on 32 vCPUs (AMD EPYC).", "r²SCAN+rVV10 Berry phases and PBEsol optical permittivity of the film's bulk crystal in VASP (12 atoms): 672 s on 32 vCPUs (AMD EPYC).", "r²SCAN+rVV10 relaxation of an electrode's bulk crystal in VASP (2 atoms): 217 s on 16 vCPUs (AMD EPYC).", "r²SCAN+rVV10 relaxation and single points of a molecule in VASP (2 atoms): 178 s on 16 vCPUs (AMD EPYC).", "search for an interface's structure with the learned potential PET-MAD, 4 runs (150 to 159 atoms): 624 to 903 s each on 32 vCPUs (AMD EPYC, Intel Xeon).", "first relaxation of a capacitor with the learned potential PET-MAD, 13 runs (186 to 231 atoms): 15 to 26 s each on 8 vCPUs (AMD EPYC, Intel Xeon).", "r²SCAN+rVV10 relaxation of a capacitor in VASP, with steps from PET-MAD, 13 runs (186 to 231 atoms): 2,527 to 7,104 s each on 32 vCPUs (AMD EPYC, Intel Xeon).", "r²SCAN+rVV10 single point of a capacitor in VASP, with Bader charges by critic2, 3 runs (222 to 231 atoms): 1,797 to 2,846 s each on 32 vCPUs (AMD EPYC, Intel Xeon).", "PBEsol, LDA, RPBE single points of a capacitor in VASP, 3 runs (222 to 231 atoms): 1,375 to 2,444 s each on 32 vCPUs (AMD EPYC, Intel Xeon).", "PBEsol single point of a capacitor in VASP, 3 runs (222 to 231 atoms): 1,752 to 3,032 s each on 32 vCPUs (AMD EPYC, Intel Xeon).", "r²SCAN+rVV10 single point of a capacitor with spin in VASP, 3 runs (222 to 231 atoms): 4,438 to 6,577 s each on 32 vCPUs (AMD EPYC, Intel Xeon).", "TASK single point of a capacitor in VASP, 3 runs (222 to 231 atoms): 1,996 to 2,637 s each on 32 vCPUs (AMD EPYC, Intel Xeon).", "r²SCAN+rVV10 band edges and Berry phase of a crystal that repeats the film's middle in VASP, 3 runs (12 atoms): 90 to 115 s each on 32 vCPUs (AMD EPYC, Intel Xeon)."]}